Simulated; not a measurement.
{"formula": "Mg5Pt4Au", "space_group": "P4/mmm", "property": "Bader charges", "method": {"name": "r²SCAN, with Bader's analysis of the density", "program": "our DFT code", "known_error": "In our tests on over 100 crystals, our DFT code's and VASP's mean charges of an element differed by 0.01 e in the median, and by about 0.3 e at most, in perchlorates, where our DFT code's match a calculation with all the electrons."}, "notes": ["Sites are numbered by element in the order of the structure's list, and are given only where an element's atoms differ by 0.05 e or more.", "A Bader charge is not an oxidation state: in a salt it's usually smaller, and in an alloy it also counts how the atoms share the space.", "Our own script averages the atoms' charges, and gives any maximum of the density on a bond between two like atoms of a non-metal or metalloid to those atoms.", "Electrons between the atoms, as in an electride, count as an atom's unless the density has a maximum there.", "The values leave out spin–orbit coupling."], "structure": {"cell": {"a": 3.009, "c": 17.495}, "sites": [["Mg", "1a", 0, 0, 0], ["Mg", "2g", 0, 0, 0.1959], ["Mg", "2g", 0, 0, 0.3912], ["Pt", "2h", 0.5, 0.5, 0.0982], ["Pt", "2h", 0.5, 0.5, 0.2951], ["Au", "1d", 0.5, 0.5, 0.5]], "relaxed_in": "r²SCAN", "starting_structure": "a calculated one from the Alexandria database"}, "values": {"mean_charges_e": {"Mg": 1.62, "Pt": -1.69, "Au": -1.37}, "charges_of_unlike_sites_e": {"Pt1": -1.64, "Pt2": -1.73}, "mean_basin_volumes_Å3": {"Mg": 5.2, "Pt": 26.3, "Au": 27.1}}, "ground_state": {"method": "r²SCAN", "program": "our DFT code", "energy_above_hull_meV_per_atom": 5, "magnetic_order": "none"}, "run_times": {"this_property": ["Our DFT code, r²SCAN single point with Bader charges (10 atoms, 512 k-points): 19 s on 4 vCPUs (AMD EPYC)."]}}